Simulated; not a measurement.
{"formula": "Ni5AuSe8", "space_group": "F-43m", "property": "relaxed structure and formation energy", "method": {"name": "r²SCAN", "program": "dft", "known_error": "On magnetic metals in our tests, it missed measured formation enthalpies by 0.08 eV per atom and volumes by 2% on average. Its competing phases and elements may have used any of our builds. Put on one zero, their energies agreed within 0.13 meV per atom in nine of ten, but about one magnetic run in fifty ended in another state."}, "notes": ["A learned potential took the relaxation's first steps, and DFT finished it. No distortion of lower symmetry was looked for, except any that an order of spins or orbitals brings, so the crystal may be unstable against one.", "The values with spin–orbit coupling rest on a further run, with no atom moved and the spins started along c. All the others leave it out.", "The hull is built from a list of measured and predicted phases of these elements, in the same method. Most of those were relaxed by a learned potential and then loosely by DFT, which in a few left the potential's cell as it was.", "In our tests the cohesive energies of 22 transition metals missed by 0.4 eV per atom on average, and a compound carries its elements' errors in proportion.", "The states at the Fermi level are averaged over about 0.1 eV.", "A label such as Ni1 counts that element's sites, in the structure's order.", "The formation energy is relative to ferromagnetic fcc Ni, fcc Au and trigonal Se.", "Our list of phases has no other structure of this formula, so none was compared.", "Without a U, r²SCAN can turn an insulating sulfide or selenide with moments into a metal, as r²SCAN did GaV₄S₈ in our tests, though most such metals had no gap in HSE06 either.", "r²SCAN can give a metal moments that are too large, or that the real one lacks, and can choose the wrong order."], "structure": {"cell": {"a": 10.157}, "sites": [["Ni", "4a", 0, 0, 0], ["Ni", "16e", 0.6258, 0.6258, 0.6258], ["Au", "4c", 0.25, 0.25, 0.25], ["Se", "16e", 0.3908, 0.3908, 0.3908], ["Se", "16e", 0.8663, 0.8663, 0.8663]], "relaxed_in": "r²SCAN", "before_relaxation": {"source": "a calculated one from the Alexandria database", "space_group": "F-43m", "cell": {"a": 10.21}, "sites": [["Ni", "4a", 0, 0, 0], ["Ni", "16e", 0.6263, 0.6263, 0.6263], ["Au", "4c", 0.25, 0.25, 0.25], ["Se", "16e", 0.3921, 0.3921, 0.3921], ["Se", "16e", 0.8658, 0.8658, 0.8658]]}}, "values": {"formation_energy_eV_per_atom": -0.294, "energy_above_hull_meV_per_atom": 35, "cohesive_energy_eV_per_atom": 3.64, "band_gap_eV": 0.0, "states_at_fermi_level_per_eV_per_atom": 0.54, "unenhanced_sommerfeld_coefficient_mJ_per_K2_per_mol_of_atoms": 1.27, "density_g_per_cm3": 7.11, "volume_Å3_per_atom": 18.71, "magnetic_order": "ferrimagnetic", "kind_of_order_is_decided_in_this_method": true, "net_moment_μB_per_formula_unit": 1.46, "formation_energy_with_spin_orbit_eV_per_atom": -0.295, "band_gap_with_spin_orbit_eV": 0.0, "states_at_fermi_level_with_spin_orbit_per_eV_per_atom": 0.55, "dimensions_of_bonding": 3, "is_polar": false, "nearest_neighbours_Å": {"Ni–Se": 2.35, "Au–Se": 2.48}, "neighbours": {"Ni1": "4 Se at 2.35 Å [NiSe₄ tetrahedron]", "Ni2": "6 Se (3 at 2.40 and 3 at 2.45 Å) [NiSe₆ octahedron, angles 82 to 96°]", "Au": "4 Se at 2.48 Å [AuSe₄ tetrahedron]", "Se1": "3 Ni at 2.40 Å and 1 Au at 2.48 Å", "Se2": "4 Ni (1 at 2.35 and 3 at 2.45 Å)"}, "shortest_distances_of_other_pairs_Å": {"Ni–Ni": 3.57}, "lowest_mixture_of_other_formulas": [{"formula": "Ni3Se4", "space_group": "Fd-3m", "share_of_atoms": 0.75, "formation_energy_eV_per_atom": -0.368, "structure_is_from": "the Materials Project"}, {"formula": "AuSe", "space_group": "C2/m", "share_of_atoms": 0.143, "formation_energy_eV_per_atom": -0.132, "structure_is_from": "the Materials Project"}, {"formula": "NiSe2", "space_group": "Pa-3", "share_of_atoms": 0.107, "formation_energy_eV_per_atom": -0.325, "structure_is_from": "the Materials Project"}], "energy_above_that_mixture_meV_per_atom": 35}, "notes_on_the_results": {"notes": ["Through its 4 Se, Ni1 shares corners with 12 Ni (Ni–Se–Ni 123°). Through its 6 Se, Ni2 shares edges with 6 Ni, and corners with 3 Ni (Ni–Se–Ni 123°) and 3 Au. Through its 4 Se, Au shares corners with 12 Ni."]}, "run_times": {"relaxation_and_ground_state": ["The learned potential PET-OMat, first guess at the structure, which DFT may not use (14 atoms): 7 s on 4 vCPUs (Intel Xeon).", "r²SCAN single point (14 atoms, 4×4×4 k-mesh, spin-polarised): 53 s on 4 vCPUs (AMD EPYC).", "r²SCAN single point, 3 runs (28 atoms, 64 k-points, spin-polarised, light settings): 81 s to 7.7 min each on 16 vCPUs, summing to 11 min.", "r²SCAN relaxation (14 atoms, 6×6×6 k-mesh, spin-polarised, 5 steps): 50 s on 16 vCPUs (AMD EPYC).", "r²SCAN single point, 8 runs (14 atoms): from 10 s (5×5×5 k-mesh, light settings) to 92 s (5×5×5 k-mesh, spin-polarised, light settings) on 4 vCPUs (AMD EPYC), summing to 4.8 min.", "r²SCAN single point, 2 runs (28 atoms, 64 k-points, spin-polarised, light settings): 34 to 44 s each on 16 vCPUs (AMD EPYC).", "r²SCAN single point with band energies (14 atoms, 7×7×7 k-mesh, bands at 47 k-points, spin-polarised): 25 s on 16 vCPUs (AMD EPYC).", "r²SCAN single point with density of states (14 atoms, 4×4×4 k-mesh, 8×8×8 k-mesh for the density of states, spin-polarised): 16 s on 16 vCPUs (AMD EPYC).", "r²SCAN+SOC single point with density of states (14 atoms, 4×4×4 k-mesh, 8×8×8 k-mesh for the density of states): 63 s on 16 vCPUs (AMD EPYC).", "Together these used 4.4 vCPU-hours."]}}